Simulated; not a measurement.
{"formula": "Ti8TaNb6", "space_group": "R-3", "property": "orbital make-up of the electronic states", "method": {"name": "r²SCAN, with Löwdin's projections of the states", "program": "our DFT code", "known_error": "In our tests on 61 crystals, our DFT code and VASP agreed within 0.05 eV on a centre and 1 point on a share nine times in ten, but another choice of orbitals often changes a share by 10 to 60% of itself, and typically moves a centre by 0.1 eV, or by 0.3 for an early metal's d and 0.7 for a metal's p."}, "notes": ["Our DFT code projects the states on free atoms' orbitals, made orthogonal by Löwdin's method, and our own script averages over energy, so counts and shares are approximate.", "A shell's centre is the mean energy of the middle 80% of its filled states, over all its element's atoms, and its marks are the means around their 10% and 90% points. Its count includes its share of the bonds, so a formally empty shell has one too.", "Energies are from the Fermi level, and states are counted down to −17 eV. A shell may have gaps between its marks, so its centre is a mean and needn't be a level. Weight in a distant band can pull a mark far out, and the centre too.", "Densities of states are of both spins, and are converged to about 5%, except beside narrow peaks and in dips. Those at the Fermi level are averaged over about 0.1 eV, so beside a steep edge they take in its tail.", "The rest of the states lies in shells that aren't named, such as most elements' outer s, or in no orbital, as between the atoms. Most metals' empty p shells aren't projected on, so their neighbours' counts and shares take in part of that weight.", "These states are calculated without spin–orbit coupling, which would split Ta 5d."], "caution": "The crystal's structure or ground state is in some doubt; see the notes after the results.", "structure": {"cell": {"a": 7.299, "c": 17.386}, "sites": [["Ti", "6c", 0, 0, 0.4196], ["Ti", "18f", 0.0534, 0.2542, 0.1314], ["Ta", "3a", 0, 0, 0], ["Nb", "18f", 0.017, 0.776, 0.7096]], "relaxed_in": "r²SCAN", "starting_structure": "a calculated one from the Alexandria database"}, "values": {"filled_shells": {"Ti 3d": {"electrons_per_atom": 2.9, "centre_eV": -1.18, "lower_mark_eV": -2.8, "upper_mark_eV": -0.2}, "Ta 5d": {"electrons_per_atom": 4.1, "centre_eV": -1.71, "lower_mark_eV": -3.1, "upper_mark_eV": -0.4}, "Nb 4d": {"electrons_per_atom": 4.4, "centre_eV": -1.65, "lower_mark_eV": -3.1, "upper_mark_eV": -0.4}}, "states_at_the_fermi_level_per_eV_per_atom": 1.21, "mean_states_per_eV_per_atom_in_ranges_from_the_fermi_level": {"−1.5 to 0 eV": 1.53, "−0.3 to 0 eV": 1.36, "0 to 0.3 eV": 1.07, "0 to 1.5 eV": 1.07}, "shares_at_the_fermi_level_percent": {"Ti 3d": 54, "Nb 4d": 31, "Ta 5d": 3, "the rest": 13}, "states_at_the_fermi_level_per_eV_per_atom_of_its_element": {"Ti 3d": 1.22, "Ta 5d": 0.6, "Nb 4d": 0.93}}, "ground_state": {"method": "r²SCAN", "program": "our DFT code", "energy_above_hull_meV_per_atom": 84, "magnetic_order": "antiferromagnetic", "kind_of_order_is_decided_in_this_method": false}, "notes_on_the_results": {"notes": ["Within 1.5 eV of the Fermi level the density of states, per eV and atom and averaged over about 0.1 eV, is highest (1.79) at −1.30 eV. It stays above half of that from −1.83 to +0.72 eV, which reaches beyond those 1.5 eV. Within 1.5 eV of the Fermi level it is lowest (0.73) at +0.85 eV.", "The remaining notes are on the crystal's structure and ground state.", "The magnetic order is undecided, since the lowest states are too close to rank with confidence. DFT often gives a metal weak moments that the real one lacks, so this one's may not be real."]}, "run_times": {"this_property": ["Our DFT code, r²SCAN single point with density of states (30 atoms, 6×6×6 k-mesh, 11×11×11 k-mesh for the density of states, spin-polarised): 3.2 min on 16 vCPUs (AMD EPYC)."]}}